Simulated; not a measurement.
{"formula": "Ti6PdGaN2", "space_group": "Fm-3m", "property": "electric field gradients and quadrupole couplings", "method": {"name": "r²SCAN", "program": "dft", "known_error": "In our tests on 74 crystals, none a known magnet or with a U, 83 quadrupole couplings lay typically 10% from the measured ones, but small ones can be far off, and in four salts with nearly degenerate d orbitals Fe's Mössbauer splittings were mostly 1.6 to 3 times too large."}, "notes": ["The gradients are for atoms at rest. Vzz is the tensor's principal value of largest size. A coupling is the size of eQVzz/h, for the isotope's tabulated quadrupole moment Q (Stone, IAEA, INDC(NDS)-0833, 2021).", "The gradients are those of the magnetic state, whose order, uneven filling of the orbitals or slight distortion can give a site a gradient or an asymmetry that the structure's symmetry forbids. Where it makes a site's atoms differ, the largest is given. An NQR line leaves out the hyperfine field of that order, which would split it."], "caution": "The crystal's structure or ground state is in some doubt; see the notes after the results.", "values": {"sites": {"Ti": {"Vzz_1e21_V_per_m2": -8.51, "asymmetry": 0.36, "Vzz_axis": "along ⟨100⟩ (towards a neighbouring N)", "isotope": "49Ti", "quadrupole_coupling_size_MHz": 50.8, "highest_NQR_line_MHz": 10.7}, "Pd": {"Vzz_1e21_V_per_m2": 0.0}, "Ga": {"Vzz_1e21_V_per_m2": 0.0}, "N": {"Vzz_1e21_V_per_m2": 0.0}}}, "structure": {"cell": {"a": 8.184}, "sites": [["Ti", "24d", 0, 0.25, 0.25], ["Pd", "4a", 0, 0, 0], ["Ga", "4b", 0.5, 0.5, 0.5], ["N", "8c", 0.25, 0.25, 0.25]], "relaxed_in": "r²SCAN", "starting_structure": "a calculated one, made by putting other elements into a structure from the Materials Project or the Crystallography Open Database and relaxing it with the learned potential PET-OMat"}, "ground_state": {"method": "r²SCAN", "program": "dft", "energy_above_hull_meV_per_atom": 37, "magnetic_order": "ferromagnetic", "kind_of_order_is_decided_in_this_method": false}, "notes_on_the_results": {"notes": ["The remaining notes are on the crystal's structure and ground state.", "The magnetic order is undecided, since the lowest states are too close to rank with confidence. DFT often gives a metal weak moments that the real one lacks, so this one's may not be real."]}, "run_times": {"this_property": ["r²SCAN single point with electric field gradients (10 atoms, 14×14×14 k-mesh, spin-polarised): 20 s on 16 vCPUs (AMD EPYC).", "r²SCAN single point with electric field gradients (10 atoms, 11×11×11 k-mesh, spin-polarised): 43 s on 4 vCPUs (AMD EPYC).", "Together these used 8.2 vCPU-minutes."]}}